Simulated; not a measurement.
{"formula": "KCaPdF6", "space_group": "Imma", "property": "a calculation that gave no result", "of": {"calculation": "magnetocrystalline anisotropy", "settings": {"functional": "r2SCAN", "self-consistent": false}}, "method": {"name": "magnetocrystalline anisotropy, for the crystal as relaxed in r²SCAN", "program": "dft"}, "notes": ["The remaining notes are on the crystal's structure and ground state.", "r²SCAN can choose the wrong magnetic order, or give one to a crystal that really has none."], "caution": "The crystal's structure or ground state is in some doubt; see the notes after the results.", "structure": {"cell": {"a": 7.29, "b": 7.611, "c": 10.13}, "sites": [["K", "4e", 0, 0.25, 0.6488], ["Ca", "4c", 0.25, 0.25, 0.25], ["Pd", "4a", 0, 0, 0], ["F", "4e", 0, 0.25, 0.0975], ["F", "4e", 0, 0.25, 0.3742], ["F", "16j", 0.189, 0.0357, 0.8659]], "relaxed_in": "r²SCAN", "starting_structure": "a calculated one from the Alexandria database"}, "ground_state": {"method": "r²SCAN", "program": "dft", "energy_above_hull_meV_per_atom": 62, "magnetic_order": "antiferromagnetic"}, "notes_on_the_results": {"notes": ["The anisotropy is not settled, since the spins' response to spin–orbit coupling could not be solved in second variation. Self-consistent runs, which don't need that response, weren't made.", "The remaining notes are on the crystal's structure and ground state.", "Without a U, the gap in r²SCAN of a compound with moments on an open d shell can be several times too narrow."]}, "run_times": {"this_calculation": ["r²SCAN single point with force-theorem magnetic anisotropy, stopped by an error (18 atoms, 45 k-points, spin-polarised): 46 s on 16 vCPUs (Intel Xeon).", "r²SCAN single point (18 atoms, 45 k-points, spin-polarised): 49 s on 4 vCPUs (Intel Xeon).", "pymatgen, Ewald sums of magnetic dipoles: 1 s on 4 vCPUs (AMD EPYC).", "Together these used 16 vCPU-minutes."]}}